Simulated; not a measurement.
{"formula": "Li2ZnSnSe4", "space_group": "Pc", "property": "surface energy and band edges", "of": {"face": "(1 0 0)", "terminations": ["Li, with Se at 0.61 Å beneath it as cut", "Se, with Zn at 0.64 Å, Se at 1.27 Å and Sn at 1.94 Å beneath it as cut"]}, "method": {"name": "r²SCAN on a slab", "program": "dft"}, "notes": ["The cut breaks 7.9 Li–Se (2.56 to 2.59 Å) and 2.6 Zn–Se (2.45 Å) bonds per nm², for the two new faces together.", "The slab's two sides differ, so its energy and stress are their means, and any pair of numbers is in the order of the terminations.", "The slab is bare and stoichiometric. A learned potential (PET-OMat) chose its cut.", "The values leave out spin–orbit coupling.", "The remaining notes are on the crystal's structure and ground state.", "The gap in r²SCAN is typically 20 to 30% too narrow, by our tests."], "caution": "Some of these results are doubtful; see the notes after them.", "structure": {"cell": {"a": 6.732, "b": 7.068, "c": 10.738, "beta": 128.78}, "sites": [["Li", "2a", 0, 0.1598, 0], ["Li", "2a", 0.2534, 0.335, 0.755], ["Zn", "2a", 0.7475, 0.3249, 0.2509], ["Sn", "2a", 0.4995, 0.1729, 0.5028], ["Se", "2a", 0.1166, 0.1822, 0.4982], ["Se", "2a", 0.382, 0.3277, 0.2515], ["Se", "2a", 0.6275, 0.1673, 0.0086], ["Se", "2a", 0.8689, 0.3455, 0.7507]], "relaxed_in": "r²SCAN", "starting_structure": "a measured one from the Crystallography Open Database", "slab": {"atoms": 48, "thickness_A": 15.7, "surface_cell": {"a": 7.07, "b": 10.74, "gamma": 90.0}}}, "values": {"mean_surface_energy_J_per_m2": null, "ionisation_energy_eV": null, "electron_affinity_eV": null}, "ground_state": {"method": "r²SCAN", "program": "dft", "energy_above_hull_meV_per_atom": 0, "magnetic_order": "none"}, "notes_on_the_results": {"notes": ["As cut, the slab has an electric field inside, from a polar cut or from charge that passes between its sides, and it wasn't relaxed. Another termination of this face needn't have one. Such a field tilts a slab's levels, and makes its energy depend on its thickness. So its figures are unreliable, and none is given as a value."], "on_the_method": {"known_error": "None applies, since it gives no value."}}, "run_times": {"this_property": ["The learned potential PET-OMat, first guess at the structure, which DFT may not use (16 atoms): 8 s on 4 vCPUs (Intel Xeon).", "The learned potential PET-OMat, screening and relaxations of candidate slabs, 5 runs (at most 128 atoms): from 68 s (1 face) to 17 min (16 faces) on 16 vCPUs, summing to 23 min.", "r²SCAN relaxation in a fixed cell (32 atoms, 6 k-points, cell with vacuum, 4 steps): 3.4 min on 4 vCPUs (AMD EPYC 7R43).", "r²SCAN relaxation in a fixed cell (48 atoms, 6 k-points, cell with vacuum, 5 steps): 17 s on 16 vCPUs (AMD EPYC).", "r²SCAN single point, 7 runs: from 16 s (16 atoms, 36 k-points) to 53 s (32 atoms, 9 k-points, cell with vacuum) on 4 vCPUs, summing to 3.7 min.", "r²SCAN single point, 14 runs: from 18 s (48 atoms, 6 k-points, cell with vacuum) to 3.6 min (48 atoms, 48 k-points, cell with vacuum) on 16 vCPUs, summing to 22 min.", "r²SCAN single point with band energies (48 atoms, 9 k-points, bands at 20 k-points, cell with vacuum): 2.2 min on 16 vCPUs (Intel Xeon).", "r²SCAN single point with band energies, 2 runs (16 atoms, bands at 1 k-point): 22 s (3×3×3 k-mesh) and 37 s (36 k-points) on 4 vCPUs (Intel Xeon).", "HSE06 single point with band energies (16 atoms, 36 k-points, bands at 3 k-points): 1.9 min on 16 vCPUs (Intel Xeon).", "HSE06 single point (32 atoms, 4 k-points, cell with vacuum): 95 s on 16 vCPUs (Intel Xeon).", "Together these used 14 vCPU-hours.", "These runs were for 7 cuts of its faces together."]}}